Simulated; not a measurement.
{"defect": "interstitial O", "place": "0.6 Å into the Si from interface 1, the upper (001) face of Si under SiO₂", "stack": "Hf₀.₅Zr₀.₅O₂/SiO₂ on Si(001)", "series": ["interstitial O in a stack of Hf₀.₅Zr₀.₅O₂/SiO₂ on Si(001), by its depth at interface 2, the first interface of SiO₂ with Hf₀.₅Zr₀.₅O₂"], "model": "The clean cell has 289 atoms and is 10.9 × 10.9 Å in the plane. It repeats 16 Å of Si, 6 Å of amorphous SiO₂, 10 Å of amorphous Hf₀.₅Zr₀.₅O₂ and 6 Å of amorphous SiO₂, with no vacuum. The cell is a periodic stack of 16 Å of Si(001), at its own r²SCAN lattice in the plane, and 10 Å of amorphous Hf₀.₅Zr₀.₅O₂, of about 7.5 g/cm³, with 6 Å of amorphous SiO₂ between them on each side. The channel's two faces have 24 Si–O and 4 Si–H bonds, and 2 Si–Si between their own atoms. The film has just enough oxygen to close every shell. The learned potentials NEP89 and PET-MAD melted the film and cooled it over about 160 ps, with restraints that kept the faces' chosen bonds, the layers and a small dipole, and kept it from crystallising. It was chosen from several such quenches for a clean gap and a weak field in the channel, in r²SCAN, as HfO₂/SiO₂ on Si(001), whose elements were then changed. r²SCAN made and undid 12 defects in it, to let it settle, and relaxed its atoms and its period. A real interface has many local structures, and this is only one model.", "method": "Plane-wave PAW DFT in our DFT code, with waves that fade out about a cutoff of 510 eV and end at 561, the one k-point (¼, ¼, ¼) and 0.01 eV of Gaussian smearing. The meta-GGA r²SCAN and the screened hybrid HSE06 each relaxed all the atoms, at a fixed lattice. The learned potential PET-MAD, which knows no charge, relaxed 122 starts near this site and proposed 21 forms. Rough neutral single points, and then the relaxed states' orbitals, suggested which charges could be stable with the Fermi level between about -1.6 and 2.7 eV on HSE06's scale below. No charge past ±4 was tried, nor past ±2 in a cell that differs from the clean one only by an O atom or an added H. r²SCAN relaxed the likeliest forms, and some that were built by rule, with the charge +1, 0, −1 or −2. In each charge that it held, it also relaxed any new form among the lowest two that another learned potential found from those forms and 32 or more distortions. That search had two rounds, whose starts and forms are counted together, repeats included. The second had more and other distortions, and handed up to twice as many forms to r²SCAN. HSE06 relaxed the lowest of them and further starts, with the charge +1, 0, −1 or −2. Each charge's lowest state was then solved again, in every functional, with a free spin and a search for lower electronic states. A charge counts only if it stays at the defect. Its periodic images are removed by this study's own solution of Komsa and Pasquarello's model, with a Gaussian charge and a fitted dipole between layers of calculated permittivity, lined up at the far atoms. As a check, HSE06 relaxed each state again in a cell of twice the area, without that search. A layer's band edges are calculated apart, in the same functional on a k-mesh, and lined up by the potential at its inner atoms. They are the bulk material's, and lack a thin layer's confinement, though a monolayer's are those of the lone sheet. A crystal's have r²SCAN's shift from spin–orbit coupling, which nothing else has, and a glass's lie in the tails of its bands. No energy has vibrations or temperature.", "known_errors": "Against 10 measured levels of dangling bonds at Si and SiC under SiO₂, HSE06 was 0.58 eV off on average (28% of the gap). That failed our check, as it did no better between like cases than predicting no change. On Si its +1/0 levels were on average 0.31 eV too low (28%), and its 0/−1 levels 0.13 eV too high (12%). On SiC those of a C adatom over a second-layer C, which may not be the measured centre, were 2.01 eV too high (62%). Against 46 measured levels of main-group defects in bulk crystals, placed in the middle of such stacks' channels, HSE06 gave a value for 43, and was 0.13 eV off on average (7% of the gap). That missed our marks, but beat predicting no change between like cases. Against 24 measured levels of transition metals placed likewise, HSE06 was 0.18 eV off on average (13% of the gap). That passed our check. Against 9 measured levels in insulators, which are less surely assigned, HSE06 gave a value for 7, and was 0.54 eV off on average (8% of the insulator's calculated gap), mostly too low. That missed our marks, but beat predicting no change between like cases. Against 36 measured valence offsets at insulators, HSE06 was 0.73 eV off on average (36% of their size), mostly too low. That missed our marks, but beat predicting no change between like cases. HSE06's isotropic hyperfine couplings were a median of 22% from 9 measured ones. That missed our marks, but beat predicting no change between like cases. This stack's HSE06 barrier for holes from Si into amorphous SiO₂, as a mean over its interfaces, is 0.60 eV (13%) under the median of 4 laboratories' measurements. This stack's HSE06 barrier for electrons from the valence edge of Si into amorphous SiO₂, as a mean over its interfaces, is 0.63 eV (15%) under the median of 2 laboratories' measurements. A 4×4 k-mesh moved r²SCAN's formation energies of seven defects by up to 0.03 eV (about 1%) in a stack on Si that is 12 Å wide, and a Si vacancy's by 0.18 eV (about 5%) in one of 11 Å. The search for forms had one round unless the method says two, and it can miss a lower one, above all in a glass. After one round, a harder search put some charge over 0.1 eV lower in r²SCAN in 18 of 70 random defects, by 0.55 eV on average (19% of those formation energies) and up to 1.3. After two, a third round did so in 8 of 50 others, by 0.47 eV on average (23% of those formation energies) and up to 1.0. A state with fewer than two unpaired electrons had our DFT code's light search for lower electronic states, and its standard one lowered none of 180 such states. In 139 defects, VASP's r²SCAN levels on the same structures differed by 0.02 eV on average (0.8% of the first layer's HSE06 gap).", "notes": ["In HSE06's charge −1 and −2 the defect's rebonding has left Si84 short of a bond, about 6 Å away and 1.6 Å into the Si from interface 1, the upper (001) face of Si under SiO₂. In charge −1 an unpaired electron is centred there. A carrier on such an atom counts as staying at the defect, but the place given and the model of the images don't follow it there. ", "In HSE06's charge 0 the added atom has displaced one of the stack's own, which leaves O107 as the interstitial. ", "A cell of twice the area moves HSE06's energy of charge 0 by +0.15 eV, −1 by -0.52 eV and −2 by -0.44 eV, so the values aren't converged to better than that.", "The defect may have further levels in its own layer's wider gap, since a charge whose orbital lies in the bands of Si can't be kept on it here.", "In charge −1 it lies 2.7 Å into the amorphous SiO₂ from interface 2, the first interface of SiO₂ with Hf₀.₅Zr₀.₅O₂.", "In charge −2 it lies 2.7 Å into the amorphous SiO₂ from interface 2, the first interface of SiO₂ with Hf₀.₅Zr₀.₅O₂.", "At a level outside the gap of Si, one of the two charges would in time give its carrier to those bands. It stays at the defect here, since this thin cell's gap is wider or its own atoms hold it."], "conventions": "Edges, levels and orbitals count from each functional's own valence edge of Si, where that layer comes nearest to the defect. A formation energy has the Fermi level there, and exchanges atoms with O₂ molecules. Atoms keep their numbers in the clean stack. The near atoms' places count from the defect's centre, with z across the layers. Each is at its periodic image nearest that, so a bond may cross the cell's edge. An IAO charge is an atom's charge in our DFT code's intrinsic atomic orbitals. A distortion includes any shift of whole layers against each other, which so small a cell can exaggerate.", "band_edges_eV": {"HSE06": {"Si": {"valence": 0.0, "conduction": 1.13}, "amorphous SiO₂": {"valence": -3.86, "conduction": 3.61}, "amorphous Hf₀.₅Zr₀.₅O₂": {"valence": -3.1, "conduction": 2.2}}, "HISS": {"Si": {"valence": 0.0, "conduction": 1.41}, "amorphous SiO₂": {"valence": -4.35, "conduction": 4.19}, "amorphous Hf₀.₅Zr₀.₅O₂": {"valence": -3.53, "conduction": 2.57}}, "TASK": {"Si": {"valence": 0.0, "conduction": 1.0}, "amorphous SiO₂": {"valence": -3.63, "conduction": 4.87}, "amorphous Hf₀.₅Zr₀.₅O₂": {"valence": -2.84, "conduction": 2.16}}, "r²SCAN": {"Si": {"valence": 0.0, "conduction": 0.76}, "amorphous SiO₂": {"valence": -3.26, "conduction": 3.1}, "amorphous Hf₀.₅Zr₀.₅O₂": {"valence": -2.63, "conduction": 1.59}}, "G₀W₀ from HSE06, in the bulk crystal, on HSE06's scale, with no like correction to the defect's levels": {"known_error": "G₀W₀'s edges aren't shown to be better than the hybrids'. It has no vertex terms or vibrations, its gap of Si is 1.41 eV, or 26% over the 1.12 measured at room temperature, and a start from r²SCAN made seven crystals' gaps 6 to 15% narrower.", "Si": {"valence": -0.55, "conduction": 0.86}}}, "lowest held charges as the Fermi level rises through the gap of Si": {"HSE06": ["0"], "HISS": ["0"], "TASK": ["0", "−1", "−2"], "r²SCAN": ["0"]}, "charge_transition_levels": [{"charges": "0/−1", "eV": {"HSE06": 1.79, "HISS": 2.26, "TASK": 0.51, "r²SCAN": 1.28}, "against Si": {"over the conduction edge": ["HSE06", "HISS", "r²SCAN"], "in the gap": ["TASK"]}, "in_HSE06": {"both_charges_can_be_the_lowest": false, "mass_weighted_distortion_angstrom_root_u": 29.8, "note": "The two charges differ in their bonds, so the distortion and any relaxation energy include that rebonding, which may have a barrier.", "from the edges of Si, eV": {"over_valence": 1.79, "under_conduction": -0.66}, "from the edges of amorphous SiO₂, eV": {"over_valence": 5.64, "under_conduction": 1.83}, "from the edges of amorphous Hf₀.₅Zr₀.₅O₂, eV": {"over_valence": 4.89, "under_conduction": 0.42}, "eV in a cell of twice the area": 1.11}}, {"charges": "0/−2", "eV": {"HSE06": 1.33, "HISS": 1.72, "TASK": 0.65, "r²SCAN": 0.98}, "against Si": {"over the conduction edge": ["HSE06", "HISS", "r²SCAN"], "in the gap": ["TASK"]}, "in_HSE06": {"both_charges_can_be_the_lowest": true, "mass_weighted_distortion_angstrom_root_u": 29.6, "note": "The two charges differ in their bonds, so the distortion and any relaxation energy include that rebonding, which may have a barrier.", "from the edges of Si, eV": {"over_valence": 1.33, "under_conduction": -0.2}, "from the edges of amorphous SiO₂, eV": {"over_valence": 5.19, "under_conduction": 2.28}, "from the edges of amorphous Hf₀.₅Zr₀.₅O₂, eV": {"over_valence": 4.43, "under_conduction": 0.88}, "eV in a cell of twice the area": 1.03}}, {"charges": "−1/−2", "eV": {"HSE06": 0.87, "HISS": 1.18, "TASK": 0.8, "r²SCAN": 0.67}, "against Si": {"in the gap": ["HSE06", "HISS", "TASK", "r²SCAN"]}, "in_HSE06": {"both_charges_can_be_the_lowest": false, "mass_weighted_distortion_angstrom_root_u": 2.6, "from the edges of Si, eV": {"over_valence": 0.87, "under_conduction": 0.25}, "from the edges of amorphous SiO₂, eV": {"over_valence": 4.73, "under_conduction": 2.74}, "from the edges of amorphous Hf₀.₅Zr₀.₅O₂, eV": {"over_valence": 3.98, "under_conduction": 1.33}, "eV in a cell of twice the area": 0.95}}], "U = E(q+1) + E(q−1) − 2E(q), in eV, by q": {"−1": {"HSE06": -0.91, "HISS": -1.08, "TASK": 0.29, "r²SCAN": -0.62}}, "charge_states": [{"charge": "0", "formation_energy_eV": {"HSE06": -4.43, "HISS": -4.8, "r²SCAN": -4.57}, "in_HSE06": {"net_spin_moment_mu_B": 0, "atoms": [{"atom": "O290", "bonds_angstrom": {"Si175": 1.61, "Si96": 1.618}, "bond_angles_degrees": [152.0], "iao_charge": -0.91}, {"atom": "Si87", "bonds_angstrom": {"O107": 1.65, "Si93": 2.345, "Si78": 2.361, "Si79": 2.376}, "bond_angles_degrees": [96.3, 101.1, 104.9, 108.3, 120.9, 127.3], "iao_charge": 0.56, "iao_charge_in_the_clean_stack": -0.07}, {"atom": "Si96", "bonds_angstrom": {"O107": 1.615, "O99": 1.616, "O290": 1.618, "Si88": 2.347}, "bond_angles_degrees": [107.2, 107.5, 107.6, 107.6, 107.7, 118.7], "iao_charge": 1.48, "iao_charge_in_the_clean_stack": 1.08}, {"atom": "O107", "bonds_angstrom": {"Si96": 1.615, "Si87": 1.65}, "bond_angles_degrees": [135.0], "iao_charge": -0.9, "iao_charge_in_the_clean_stack": -0.9}, {"atom": "Si175", "bonds_angstrom": {"O290": 1.61, "O129": 1.61, "O205": 1.613, "O242": 1.639}, "bond_angles_degrees": [107.3, 108.9, 109.6, 109.8, 110.1, 111.1], "iao_charge": 1.85, "iao_charge_in_the_clean_stack": 1.84}], "new_bonds_angstrom": {"Si87–O107": 1.65, "Si96–O290": 1.62, "Si175–O290": 1.61}, "broken_bonds_angstrom": {"Si87–Si96": 3.02, "O107–Si175": 4.19}, "largest_move_of_a_host_atom_angstrom": {"within 5 Å": 2.39, "beyond": 0.21}, "included_correction_for_periodic_images_eV": 0.0, "near_atoms_angstrom": {"O290": [0.0, 0.0, 0.0], "Si175": [0.92, -0.49, 1.23], "Si96": [-0.62, -0.19, -1.48], "O129": [1.2, -2.06, 1.02], "O99": [-1.93, -1.12, -1.34], "O107": [-1.11, 1.27, -1.99], "O205": [2.32, 0.32, 1.19], "O242": [0.13, -0.24, 2.64], "O100": [2.22, 2.33, -0.5], "Si88": [0.73, -1.11, -3.16], "H102": [2.69, -2.12, -0.94], "Si275": [3.21, 1.45, 0.46], "Si91": [1.92, -2.74, -2.03], "O97": [0.81, -3.81, -1.43], "Si95": [-3.13, -2.13, -1.77], "Si217": [1.6, -3.51, 1.63], "Si87": [-2.16, 1.81, -3.14], "Si93": [-4.01, 2.6, -1.93], "Si78": [-0.72, 3.07, -4.52], "Si79": [-3.37, 0.29, -4.51]}}, "change of HSE06's formation energy in a cell of twice the area, eV": 0.15, "higher_forms_without_the_electronic_search": {"r²SCAN": [{"eV_higher": 5.58, "net_spin_moment_mu_B": 0, "new_bonds_angstrom": {"Hf140–O290": 2.02, "O201–O290": 1.49}}, {"eV_higher": 6.51, "net_spin_moment_mu_B": 0, "new_bonds_angstrom": {"O169–O290": 1.48, "Si282–O290": 1.65}, "broken_bonds_angstrom": {"O169–Si282": 2.39}}]}}, {"charge": "−1", "formation_energy_eV": {"HSE06": -2.64, "HISS": -2.54, "r²SCAN": -3.29}, "in_HSE06": {"net_spin_moment_mu_B": 1, "atoms": [{"atom": "O290", "bonds_angstrom": {"Si282": 1.607, "Si160": 1.619}, "bond_angles_degrees": [131.7], "iao_charge": -0.93}, {"atom": "Si84", "bonds_angstrom": {"Si79": 2.355, "Si76": 2.373, "Si92": 2.395}, "bond_angles_degrees": [98.1, 105.3, 125.4], "iao_charge": -0.07, "iao_charge_in_the_clean_stack": -0.12}, {"atom": "Si95", "bonds_angstrom": {"O220": 1.623, "O99": 1.624, "O106": 1.628, "Si85": 2.395}, "bond_angles_degrees": [99.8, 100.3, 103.3, 104.2, 115.6, 134.3], "iao_charge": 1.46, "iao_charge_in_the_clean_stack": 1.08}, {"atom": "Hf140", "bonds_angstrom": {"O173": 2.01, "O169": 2.014, "O201": 2.061, "O252": 2.111, "O139": 2.142}, "iao_charge": 1.75, "iao_charge_in_the_clean_stack": 1.69}, {"atom": "O286", "bonds_angstrom": {"Zr208": 2.018, "Hf182": 2.037, "Hf239": 2.114}, "bond_angles_degrees": [101.4, 106.0, 107.6], "iao_charge": -0.72, "iao_charge_in_the_clean_stack": -0.75}, {"atom": "Si160", "bonds_angstrom": {"O290": 1.619, "O169": 1.636, "O106": 1.636, "O236": 1.637}, "bond_angles_degrees": [104.6, 105.4, 107.2, 107.9, 111.9, 119.5], "iao_charge": 1.81, "iao_charge_in_the_clean_stack": 1.84}, {"atom": "O220", "bonds_angstrom": {"Si95": 1.623, "Si251": 1.628}, "bond_angles_degrees": [162.4], "iao_charge": -0.92, "iao_charge_in_the_clean_stack": -0.93}, {"atom": "O169", "bonds_angstrom": {"Si160": 1.636, "Hf140": 2.014}, "bond_angles_degrees": [142.8], "iao_charge": -0.86, "iao_charge_in_the_clean_stack": -0.93}], "new_bonds_angstrom": {"Si95–O220": 1.62, "Hf140–O169": 2.01, "Si160–O290": 1.62, "Hf239–O286": 2.11, "Si282–O290": 1.61}, "broken_bonds_angstrom": {"Si84–Si95": 3.64, "Hf140–O286": 3.39, "Si160–O220": 3.15, "O169–Si282": 3.29}, "largest_move_of_a_host_atom_angstrom": {"within 5 Å": 1.94, "beyond": 0.74}, "hirshfeld_spins": {"Si84": 0.5}, "hyperfine_couplings_MHz": [{"atom": "Si84", "isotope": "Si-29", "isotropic": -259.1, "principal_values": [-389.7, -195.0, -192.7]}, {"atom": "Si67", "isotope": "Si-29", "isotropic": -25.9, "principal_values": [-36.5, -20.9, -20.3]}, {"atom": "Si83", "isotope": "Si-29", "isotropic": -11.3, "principal_values": [-25.5, -4.8, -3.7]}, {"atom": "Si92", "isotope": "Si-29", "isotropic": 10.9, "principal_values": [-1.7, 16.7, 17.7]}], "included_correction_for_periodic_images_eV": -0.09, "near_atoms_angstrom": {"O107": [0.13, 0.31, -0.19], "Si175": [0.91, -0.3, 1.11], "Si96": [-0.62, -0.21, -1.56], "O99": [-1.52, -1.46, -1.04], "O129": [1.09, -1.9, 0.89], "O242": [0.0, -0.08, 2.44], "O205": [2.33, 0.46, 1.26], "O100": [2.27, 2.34, -0.51], "Si88": [0.82, -1.17, -3.15], "H102": [2.79, -2.13, -0.94], "Si275": [3.27, 1.56, 0.52], "Si87": [-1.94, 1.4, -2.86], "Si95": [-2.4, -2.82, -0.86], "Si217": [1.53, -3.31, 1.59], "Si91": [2.02, -2.8, -2.01], "O97": [0.94, -3.91, -1.43], "O220": [-1.81, -3.9, 0.19], "O201": [-2.46, 2.24, 2.78], "O106": [-3.76, -2.28, -0.16], "O169": [-4.01, -0.66, 2.0], "Hf140": [-3.18, 0.43, 3.47], "O290": [-3.06, -3.06, 2.25], "O252": [-1.42, 0.56, 4.64], "Si160": [-4.15, -2.19, 1.43], "Si85": [-1.89, -3.91, -2.94], "O139": [-2.68, -1.48, 4.29], "Si251": [-0.95, -5.12, 0.84], "Si79": [-3.28, 0.17, -4.39], "Si282": [-2.64, -3.05, 3.8], "Si92": [5.25, 0.83, -1.77], "Si84": [-4.74, -1.03, -2.99], "O236": [5.31, -2.97, 1.55], "O173": [-4.7, 0.44, 4.78], "Si76": [4.91, -2.45, -4.44], "O286": [-4.1, 2.87, 5.64], "Hf182": [-2.58, 3.98, 6.42], "Zr208": [-4.54, 1.42, 6.97], "Hf239": [5.06, 4.08, 5.75]}}, "change of HSE06's formation energy in a cell of twice the area, eV": -0.52}, {"charge": "−2", "formation_energy_eV": {"HSE06": -1.77, "HISS": -1.36, "r²SCAN": -2.62}, "in_HSE06": {"net_spin_moment_mu_B": 0, "atoms": [{"atom": "O290", "bonds_angstrom": {"Si282": 1.598, "Si160": 1.623}, "bond_angles_degrees": [131.6], "iao_charge": -0.93}, {"atom": "Si84", "bonds_angstrom": {"Si79": 2.358, "Si76": 2.383, "Si92": 2.426}, "bond_angles_degrees": [91.6, 98.5, 113.3], "iao_charge": -0.31, "iao_charge_in_the_clean_stack": -0.12}, {"atom": "Si95", "bonds_angstrom": {"O99": 1.628, "O106": 1.631, "O220": 1.645, "Si85": 2.373}, "bond_angles_degrees": [99.4, 101.3, 101.7, 103.7, 113.1, 137.4], "iao_charge": 1.43, "iao_charge_in_the_clean_stack": 1.08}, {"atom": "Hf140", "bonds_angstrom": {"O169": 1.997, "O173": 2.018, "O201": 2.059, "O252": 2.113, "O139": 2.156}, "iao_charge": 1.75, "iao_charge_in_the_clean_stack": 1.69}, {"atom": "O286", "bonds_angstrom": {"Zr208": 2.018, "Hf182": 2.036, "Hf239": 2.112}, "bond_angles_degrees": [101.8, 106.5, 107.8], "iao_charge": -0.72, "iao_charge_in_the_clean_stack": -0.75}, {"atom": "Si160", "bonds_angstrom": {"O106": 1.614, "O290": 1.623, "O236": 1.638, "O169": 1.643}, "bond_angles_degrees": [104.7, 105.3, 107.1, 108.1, 112.1, 119.0], "iao_charge": 1.81, "iao_charge_in_the_clean_stack": 1.84}, {"atom": "O220", "bonds_angstrom": {"Si251": 1.619, "Si95": 1.645}, "bond_angles_degrees": [161.7], "iao_charge": -0.92, "iao_charge_in_the_clean_stack": -0.93}, {"atom": "O169", "bonds_angstrom": {"Si160": 1.643, "Hf140": 1.997}, "bond_angles_degrees": [144.0], "iao_charge": -0.85, "iao_charge_in_the_clean_stack": -0.93}], "new_bonds_angstrom": {"Si95–O220": 1.64, "Hf140–O169": 2.0, "Si160–O290": 1.62, "Hf239–O286": 2.11, "Si282–O290": 1.6}, "broken_bonds_angstrom": {"Si84–Si95": 3.31, "Hf140–O286": 3.4, "Si160–O220": 3.14, "O169–Si282": 3.27}, "largest_move_of_a_host_atom_angstrom": {"within 5 Å": 1.9, "beyond": 0.73}, "included_correction_for_periodic_images_eV": -0.08, "near_atoms_angstrom": {"O107": [0.13, 0.31, -0.2], "Si175": [0.92, -0.3, 1.08], "Si96": [-0.63, -0.22, -1.57], "O99": [-1.5, -1.47, -1.0], "O129": [1.1, -1.9, 0.89], "O242": [0.03, -0.08, 2.44], "O205": [2.35, 0.45, 1.23], "O100": [2.29, 2.34, -0.52], "Si88": [0.82, -1.17, -3.16], "H102": [2.78, -2.13, -0.95], "Si275": [3.31, 1.54, 0.47], "Si87": [-1.96, 1.38, -2.88], "Si95": [-2.41, -2.82, -0.89], "Si217": [1.54, -3.32, 1.57], "Si91": [2.03, -2.8, -2.03], "O97": [0.96, -3.92, -1.44], "O220": [-1.82, -3.92, 0.18], "O201": [-2.46, 2.23, 2.78], "O106": [-3.75, -2.31, -0.12], "O169": [-4.01, -0.7, 2.03], "Hf140": [-3.17, 0.42, 3.46], "O252": [-1.41, 0.54, 4.63], "O290": [-3.04, -3.09, 2.28], "Si160": [-4.14, -2.23, 1.45], "Si85": [-1.87, -3.92, -2.92], "Si251": [-0.95, -5.12, 0.82], "O139": [-2.68, -1.5, 4.32], "Si84": [-4.55, -1.21, -2.85], "Si79": [-3.35, 0.14, -4.36], "Si282": [-2.63, -3.06, 3.83], "Si92": [5.27, 0.73, -1.86], "O236": [5.32, -3.01, 1.58], "O173": [-4.68, 0.43, 4.8], "Si76": [4.95, -2.35, -4.41], "O286": [-4.09, 2.86, 5.64], "Hf182": [-2.57, 3.98, 6.41], "Zr208": [-4.53, 1.41, 6.97], "Hf239": [5.06, 4.06, 5.72]}}, "change of HSE06's formation energy in a cell of twice the area, eV": -0.44, "higher_forms_without_the_electronic_search": {"r²SCAN": [{"eV_higher": 0.31, "net_spin_moment_mu_B": 0, "new_bonds_angstrom": {"Si94–O220": 1.75, "Hf140–O290": 2.0, "Si160–O290": 1.65}, "broken_bonds_angstrom": {"Hf140–O286": 3.44, "Si160–O220": 3.65}}, {"eV_higher": 0.72, "net_spin_moment_mu_B": 0, "new_bonds_angstrom": {"Si85–O106": 1.66, "Si95–Si160": 2.35, "Si95–O220": 1.64, "Hf140–O169": 2.0, "Si160–O290": 1.63, "O165–Zr274": 2.69, "Si282–O290": 1.59}, "broken_bonds_angstrom": {"Si84–Si95": 3.47, "Si85–Si95": 2.94, "O106–Si160": 3.61, "Hf140–O286": 3.42, "Si160–O220": 2.97, "O169–Si282": 3.31}}, {"eV_higher": 0.97, "net_spin_moment_mu_B": 0, "new_bonds_angstrom": {"Hf140–O290": 1.78}, "broken_bonds_angstrom": {"Hf140–O286": 3.2}}]}}], "to_add_to_HSE06's_formation_energies_eV": {"with O from amorphous SiO₂ that is in equilibrium with the element Si": 4.29}, "charges_tried_and_not_held": {"HSE06": {"+1": "a hole lay in the stack's own filled states, wholly or in part"}, "r²SCAN": {"+1": "a hole lay in the stack's own filled states, wholly or in part"}}, "agreement_of_the_functionals": {"formation_energies_of_one_sign": "3 of 3"}, "run_times": ["r²SCAN relaxation in our DFT code, 16 runs (289 to 290 atoms): 153 to 1,017 s each on 16 vCPUs (AMD EPYC, AMD EPYC 9755, Intel Xeon).", "search of the defect's forms with the learned potential PET-MAD, 2 runs (290 atoms): 758 to 1,409 s each on 16 vCPUs (AMD EPYC).", "r²SCAN single point with a search for lower states in our DFT code, 5 runs (289 to 290 atoms): 189 to 325 s each on 32 vCPUs (AMD EPYC, AMD EPYC 9755, Intel Xeon).", "r²SCAN rough single points on the proposed forms in our DFT code, 6 runs (290 atoms): 76 to 449 s each on 16 vCPUs (AMD EPYC, AMD EPYC 9755, Intel Xeon, Intel Xeon 6975P-C).", "relaxations with a learned potential, and not DFT, 4 runs (290 atoms): 9 to 14 s each on one shared H100.", "HSE06 relaxation in our DFT code, 6 runs (289 to 290 atoms): 337 to 1,476 s each on 32 vCPUs (AMD EPYC, Intel Xeon).", "HSE06 single point with a search for lower states in our DFT code, 4 runs (289 to 290 atoms): 1,316 to 2,780 s each on 32 vCPUs (AMD EPYC, Intel Xeon).", "HISS single point with a search for lower states in our DFT code, 3 runs (290 atoms): 86 to 96 s each on one H100.", "HISS single point with a search for lower states in our DFT code (289 atoms): 1,552 s on 32 vCPUs (AMD EPYC).", "TASK single point with a search for lower states in our DFT code, 3 runs (290 atoms): 19 to 29 s each on one H100.", "TASK single point with a search for lower states in our DFT code (289 atoms): 173 s on 32 vCPUs (AMD EPYC).", "HSE06 single point with a search for lower states in our DFT code, 2 runs (290 atoms): 77 to 82 s each on one H100.", "r²SCAN relaxation in our DFT code (289 atoms): 25 s on one H100.", "HSE06 relaxation in our DFT code (578 atoms): 70 s on one H200.", "HSE06 relaxation in our DFT code, 3 runs (579 atoms): 63 to 172 s each on one H100."]}